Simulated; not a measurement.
{"formula": "Fe7Al12", "space_group": "P-1", "property": "surface energy and work function", "of": {"face": "(0 1 0)", "terminations": ["Al, with Fe at 0.23 Å, Al at 0.42 Å, Al at 1.10 Å and FeAl at 1.39 Å beneath it as cut", "Al, with Fe at 0.11 Å beneath it as cut"]}, "method": {"name": "r²SCAN on a slab", "program": "dft", "known_error": "In our r²SCAN tests on four faces of Fe and Ni, work functions were 0.25 to 1.0 eV too low, and Fe's mean surface energy matched measurement; other magnets' are untested."}, "notes": ["The slab was started in the crystal's magnetic order, and no other was tried at the face.", "The surface stress is rough: in our test on one face of a metal, it went from 0.8 to 1.9 N/m with the mesh and the thickness.", "The moments are sizes, for each element's outermost atoms, however deep those lie. Each is within a sphere whose radius is about 0.4 of its atom's shortest bond, so a change in that bond at the face changes the value by that alone.", "The slab's two sides differ, so its energy and stress are their means, and any pair of numbers is in the order of the terminations.", "The slab is bare and stoichiometric. A learned potential (PET-OMat) chose its cut and starting positions, from which r²SCAN relaxed it, with its middle held. A reconstruction may have been missed, and no other thickness was tried.", "The remaining notes are on the crystal's structure and ground state.", "r²SCAN puts the magnetic metals Cr, Fe and Co too low in energy beside many of their compounds, so one that has been made can seem unstable, most of all where that element is among its competing phases.", "r²SCAN can give a metal moments that are too large, or that the real one lacks, and can choose the wrong order."], "structure": {"cell": {"a": 4.83, "b": 6.363, "c": 8.789, "alpha": 89.24, "beta": 73.76, "gamma": 83.15}, "sites": [["Fe", "1a", 0, 0, 0], ["Fe", "2i", 0.1058, 0.3411, 0.119], ["Fe", "2i", 0.2467, 0.5212, 0.5894], ["Fe", "2i", 0.4426, 0.8435, 0.4222], ["Al", "2i", 0.1187, 0.1875, 0.4759], ["Al", "2i", 0.1812, 0.295, 0.8249], ["Al", "2i", 0.2502, 0.8793, 0.7102], ["Al", "2i", 0.2882, 0.5462, 0.3013], ["Al", "2i", 0.3511, 0.9818, 0.1643], ["Al", "2i", 0.3445, 0.6609, 0.9653]], "relaxed_in": "r²SCAN", "starting_structure": "a calculated one from the Materials Project", "slab": {"atoms": 76, "thickness_A": 12.6, "surface_cell": {"a": 8.77, "b": 9.66, "gamma": 105.7}}}, "values": {"mean_surface_energy_J_per_m2": 1.74, "work_function_eV": [4.38, 4.4], "mean_tensile_surface_stress_averaged_over_directions_N_per_m": 1.5, "outer_atoms_move_out_from_slab_middle_A": [{"Al": -0.06}, {"Al": 0.01}], "moment_within_spheres_of_topmost_atoms_μB": [{"Fe": 2.54}, {"Fe": 2.45}], "their_moment_within_spheres_in_the_crystal_μB": [{"Fe": 2.03}, {"Fe": 1.85}]}, "ground_state": {"method": "r²SCAN", "program": "dft", "energy_above_hull_meV_per_atom": 23, "magnetic_order": "antiferromagnetic"}, "notes_on_the_results": {"notes": ["The cut breaks 29.4 Al–Al (2.71 to 3.02 Å), 22.1 Fe–Al (2.49 to 2.58 Å) and 4.9 Fe–Fe (2.59 to 2.63 Å) bonds per nm², for the two new faces together.", "Another cut of this face gives 1.8 J/m², as the mean of its two sides.", "The remaining notes are on the crystal's structure and ground state.", "Against the structure on which the magnetic orders were first compared, the lowest one's relaxation shifts atoms by up to 0.10 Å."]}, "run_times": {"this_property": ["The learned potential PET-OMat, first guess at the structure, which DFT may not use (38 atoms): 8 s on 4 vCPUs (AMD EPYC).", "The learned potential PET-OMat, screening and relaxations of candidate slabs, 4 runs: from 80 s (at most 96 atoms, 1 face) to 3.7 min (at most 179 atoms, 9 faces) on 16 vCPUs, summing to 8.4 min.", "r²SCAN relaxation in a fixed cell, 3 runs (76 atoms, spin-polarised, cell with vacuum, 6 steps): from 5.0 min (20 k-points) to 7.1 min (24 k-points) on 16 vCPUs (AMD EPYC), summing to 17 min.", "r²SCAN single point, 6 runs (spin-polarised): from 1.9 min (38 atoms, 432 k-points) to 8.1 min (76 atoms, 45 k-points, cell with vacuum) on 16 vCPUs (AMD EPYC), summing to 27 min.", "r²SCAN relaxation in a fixed cell, 2 runs (76 atoms, spin-polarised, cell with vacuum): 3.5 min (20 k-points, 6 steps) and 9.4 min (24 k-points, 9 steps) on 16 vCPUs (AMD EPYC).", "r²SCAN single point, 2 runs (76 atoms, spin-polarised, cell with vacuum): 5.1 min (42 k-points) and 6.5 min (54 k-points) on 16 vCPUs (AMD EPYC).", "Together these used 20 vCPU-hours.", "These runs were for 5 cuts of its faces together."]}}